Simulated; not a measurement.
{"formula": "Cu2SnTe4", "space_group": "I-42m", "property": "electric field gradients and quadrupole couplings", "method": {"name": "r²SCAN+rVV10", "program": "dft", "known_error": "In our tests on 74 crystals, 83 quadrupole couplings of various elements lay typically 10% from the measured ones, and within 25% four times in five, though small ones can be far off."}, "notes": ["The gradients are for atoms at rest. Vzz is the tensor's principal value of largest size. A coupling is the size of eQVzz/h, for the isotope's tabulated quadrupole moment Q (Stone, IAEA, INDC(NDS)-0833, 2021).", "Spin–orbit coupling is left out, which can move the gradients at and beside Sn and Te. In our tests it moved some heavy elements' by next to nothing, and Bi's in Bi₂Se₃ by over half."], "caution": "Some of these results are doubtful; see the notes after them.", "structure": {"cell": {"a": 5.975, "c": 11.191}, "sites": [["Cu", "4d", 0, 0.5, 0.25], ["Sn", "2a", 0, 0, 0], ["Te", "8i", 0.2162, 0.2162, 0.372]], "relaxed_in": "r²SCAN+rVV10", "starting_structure": "a calculated one from the Alexandria database"}, "values": {"sites": {"Cu": {"Vzz_1e21_V_per_m2": -0.28, "asymmetry": 0.0, "Vzz_axis": "along c", "isotope": "63Cu", "quadrupole_coupling_size_MHz": 1.48, "highest_NQR_line_MHz": 0.742}, "Sn": {"Vzz_1e21_V_per_m2": 1.74, "asymmetry": 0.0}, "Te": {"Vzz_1e21_V_per_m2": 33.6, "asymmetry": 0.18}}}, "ground_state": {"method": "r²SCAN+rVV10", "program": "dft", "energy_above_hull_meV_per_atom": 57, "magnetic_order": "none"}, "notes_on_the_results": {"notes": ["By Löwdin's projections, Cu's d orbitals hold 9.73 electrons, and dxy + dx²−y² − (dxz + dyz)/2 − dz² is −0.05, with z along the axis of Vzz. These counts move charge from anions to cations, so they compare only between sites with like neighbours, and to about 0.03 electron. A positive imbalance makes Vzz more positive, but uneven p orbitals, which aren't counted, often outweigh it.", "At Sn and Te, a coarser mesh of k-points may change the gradient by up to a quarter, or by 0.04 × 10²¹ V/m² where it is small."]}, "run_times": {"this_property": ["r²SCAN+rVV10 single point with electric field gradients, 2 runs (7 atoms): 15 s (972 k-points) and 22 s (2,025 k-points) on 16 vCPUs (AMD EPYC).", "r²SCAN+rVV10 single point (7 atoms, 432 k-points): 45 s on 4 vCPUs (Intel Xeon).", "Together these used 13 vCPU-minutes."]}}